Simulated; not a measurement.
{"formula": "LaGa2Al4", "space_group": "Cmmm", "property": "electric field gradients and quadrupole couplings", "method": {"name": "r²SCAN", "program": "dft", "known_error": "In our tests on 74 crystals, 83 quadrupole couplings of various elements lay typically 10% from the measured ones, and within 25% four times in five, though small ones can be far off."}, "notes": ["The gradients are for atoms at rest. Vzz is the tensor's principal value of largest size. A coupling is the size of eQVzz/h, for the isotope's tabulated quadrupole moment Q (Stone, IAEA, INDC(NDS)-0833, 2021). A site's number counts its element's sites in the structure's order."], "caution": "Some of these results are doubtful; see the notes after them.", "structure": {"cell": {"a": 4.235, "b": 15.039, "c": 4.217}, "sites": [["La", "2a", 0, 0, 0], ["Ga", "4j", 0, 0.4161, 0.5], ["Al", "4i", 0, 0.3098, 0], ["Al", "4j", 0, 0.1862, 0.5]], "relaxed_in": "r²SCAN", "starting_structure": "a calculated one from the Alexandria database"}, "values": {"sites": {"La": {"Vzz_1e21_V_per_m2": 4.73, "asymmetry": 0.18, "isotope": "139La", "quadrupole_coupling_size_MHz": 23.6, "highest_NQR_line_MHz": 5.03}, "Ga": {"Vzz_1e21_V_per_m2": 1.58, "asymmetry": 0.6, "isotope": "69Ga", "quadrupole_coupling_size_MHz": 6.55, "highest_NQR_line_MHz": 3.47}, "Al1": {"Vzz_1e21_V_per_m2": -0.76, "asymmetry": 0.85, "Vzz_axis": "along b", "isotope": "27Al", "quadrupole_coupling_size_MHz": 2.69, "highest_NQR_line_MHz": 0.73}, "Al2": {"Vzz_1e21_V_per_m2": -1.22, "asymmetry": 0.99, "isotope": "27Al", "quadrupole_coupling_size_MHz": 4.32, "highest_NQR_line_MHz": 1.14}}}, "ground_state": {"method": "r²SCAN", "program": "dft", "energy_above_hull_meV_per_atom": 75, "magnetic_order": "none"}, "notes_on_the_results": {"notes": ["By Löwdin's projections, Al1's p orbital along the axis of Vzz holds 0.72 electrons, and the two across it 0.66 each on average; Al2's p orbital along the axis of Vzz holds 0.72 electrons, and the two across it 0.65 each on average. These counts move charge from anions to cations, so they compare only between sites with like neighbours, and to about 0.03 electron. In our tests an imbalance of under 0.2 electron followed the gradient poorly.", "At La and Ga, a coarser mesh of k-points may change the gradient by up to a quarter, or by 0.04 × 10²¹ V/m² where it is small.", "Where the asymmetry is near 1, Vzz's sign and axis say little."]}, "run_times": {"this_property": ["r²SCAN single point with electric field gradients, 2 runs (7 atoms): 9 s (1,350 k-points) and 14 s (2,940 k-points) on 16 vCPUs (AMD EPYC).", "r²SCAN single point (7 atoms, 672 k-points): 21 s on 4 vCPUs (AMD EPYC).", "Together these used 7.5 vCPU-minutes."]}}